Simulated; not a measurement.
{"material": "amorphous SiO₂/largely crystalline HfO₂ with an oxide layer of 75% In and 25% Mg", "family": "dipole layers between amorphous silica and largely crystalline hafnia", "design": {"dopant": "Mg", "codopant": "In", "share": 75}, "added_cations_1e14_per_cm2": {"In": 5.44, "Mg": 1.81}, "method": "Learned potentials made this structure. NEP89 quenched the two films, and PET-MAD relaxed them, and then, with every mass set to 25 u, melted the middle of the stack at 5000 K, held it at 3200 K for 4.5 ps, cooled it to 1400 K in 9 ps and then to 100 K, and relaxed it. r²SCAN at 500 eV (PAW, Γ point, dipole correction) then relaxed it for up to 12 steps, towards 0.12 eV/Å. Atoms tagged 0 stayed where the potentials put them, and those tagged 2 moved as one body. The undoped stacks' and crystalline oxides' values were calculated beforehand in the DFT code, with the same PAW files. A threshold shift is the vacuum step of a blank, which is the same stack with a layer of HfO₂, less this stack's.", "check_against_measurements": "This method missed its check: for six elements, differences between mean shifts were 0.32 V off, where 0.25 was allowed and predicting no change gives 0.44. That supports a large change's direction, and not its size. The other quantities are unchecked. No measured shift was compared for In.", "limits": "There is no silicon channel, gate metal or fixed charge, and the layer was put at the interface by hand. The potentials have no explicit long-range electrostatics. PET-MAD's energies favour large dipoles more than r²SCAN's do, so it probably exaggerates differences between layers. The slab's free faces can set its gap. The melt's height is fixed by an assumed volume for each oxide, which the added thickness mostly repeats.", "note": "This is one small glass. Its step scatters from glass to glass by 0.6 to 1.2 V, depending on the layer, so only the mean of many is a prediction. A state's shares are as the DFT code divides it among the atoms, and another division would give other shares.", "zero_of_the_shifts": "The blank only adds HfO₂ to HfO₂, which should shift nothing, yet its vacuum step lies 0.26 ± 0.05 V from that of the stack with no layer, for an unknown cause. So the zero of these shifts is unsure by about that much, and those from the blank were mostly more negative than the measured ones.", "threshold_shift_of_all_cells_V": {"mean": -0.276, "standard_error": 0.065, "cells": 128, "mean_from_the_stack_with_no_layer": -0.012}, "r2SCAN": {"vacuum_step_hafnia_less_silica_eV": -0.393, "slab_gap_eV": 2.767, "highest_filled_state_shares": {"Si": 0.0, "O": 0.95, "Hf": 0.05, "In": 0.0, "Mg": 0.0}, "lowest_empty_state_shares": {"Si": 0.02, "O": 0.57, "Hf": 0.07, "In": 0.32, "Mg": 0.02}, "threshold_shift_V": -0.459, "largest_force_left_eV_per_angstrom": 0.062, "dopants": {"In": {"effective_coordination_number": 4.53, "oxygen_bond_angstrom": 2.118, "share_of_its_oxygens_on_Si": 0.18, "share_of_its_oxygens_on_Hf": 0.77}, "Mg": {"effective_coordination_number": 3.94, "oxygen_bond_angstrom": 1.979, "share_of_its_oxygens_on_Si": 0.5, "share_of_its_oxygens_on_Hf": 0.62}}, "Si_O_Si_bridges": 42, "oxygens_on_one_Si": 12, "O_O_bonds": 0}, "structure_from_the_learned_potentials": {"cell_angstrom": [10.5, 10.5, 29.0], "elements": "Si O Si O O O O O O Si O O O O Si Si O Si O Si O O O O Si O Si Si O O Si O O Si Si Si O O O Si O Si O O O Si Si Si Si O O O O O O O O O O O Si Si O O Si O O Si O O O O O O O Hf Hf O O Hf O O O Hf O O Hf O Hf O O Hf O Hf O O Hf Hf O O Hf O O Hf O O O O Hf Hf Hf O O O O O Hf O Hf O O O O O O O O Hf Hf O O O Hf Hf Hf O O O O O O Hf Hf O O O In O O O In O In In In O Mg O Mg In O O O", "tags": "0001010000110101000111100111100111110110010100100001100100011101111000111121211111212121212121111122121121212222111221222221121112212212122212221111111111111111111", "positions_angstrom": [[9.522, 5.212, 6.598], [1.116, 10.161, 7.808], [8.882, 2.516, 6.591], [1.522, 0.125, 11.785], [2.77, 6.05, 5.765], [5.486, 2.217, 13.781], [8.828, 3.955, 5.814], [6.67, 3.954, 9.164], [2.35, 8.626, 5.883], [1.227, 9.735, 6.219], [8.365, 8.111, 13.444], [10.1, 6.571, 10.51], [7.623, 1.512, 6.324], [4.443, 8.286, 10.257], [9.323, 7.994, 6.537], [3.479, 4.426, 9.318], [2.025, 3.406, 5.503], [4.542, 7.228, 9.048], [2.175, 1.933, 7.554], [3.016, 0.683, 11.249], [1.18, 6.038, 20.019], [0.495, 1.267, 9.738], [3.067, 2.196, 11.928], [5.944, 7.46, 8.23], [6.15, 8.318, 6.85], [4.24, 10.33, 11.822], [4.124, 8.614, 15.478], [9.859, 7.895, 9.643], [2.968, 0.618, 9.647], [8.635, 5.38, 7.965], [1.447, 2.0, 6.096], [6.413, 9.998, 10.377], [6.368, 2.292, 11.195], [7.095, 7.195, 12.904], [9.079, 5.626, 11.393], [2.022, 3.565, 11.781], [1.71, 0.561, 5.376], [4.333, 3.103, 9.661], [6.721, 6.176, 14.062], [3.375, 7.465, 6.334], [9.518, 6.581, 5.755], [6.731, 1.821, 12.752], [7.717, 8.217, 6.43], [4.351, 5.745, 9.656], [3.365, 7.484, 7.959], [2.111, 4.739, 6.479], [0.144, 0.041, 10.755], [8.258, 4.146, 8.941], [6.875, 0.624, 7.49], [3.033, 4.495, 7.775], [9.944, 7.774, 8.044], [2.379, 1.469, 14.748], [0.552, 3.07, 12.036], [5.924, 9.937, 6.942], [8.842, 2.826, 8.189], [9.03, 0.214, 10.927], [4.935, 7.755, 5.878], [0.576, 4.932, 6.977], [10.242, 9.147, 5.849], [0.382, 9.051, 10.18], [7.946, 9.951, 9.912], [5.876, 2.647, 9.669], [5.98, 1.523, 8.482], [8.362, 8.406, 9.964], [5.32, 9.199, 11.281], [8.886, 4.322, 10.432], [6.157, 1.309, 17.533], [1.67, 0.915, 8.706], [10.326, 1.927, 6.219], [8.086, 10.448, 8.335], [2.223, 4.292, 10.357], [1.086, 9.95, 15.921], [3.02, 1.087, 17.623], [3.26, 8.775, 16.908], [1.269, 4.601, 23.62], [1.23, 1.392, 16.613], [8.274, 6.046, 22.09], [8.199, 0.229, 15.719], [8.271, 0.906, 19.986], [7.761, 4.811, 18.195], [8.571, 2.976, 18.538], [10.166, 0.692, 17.741], [6.517, 2.211, 21.614], [9.978, 1.833, 19.377], [1.262, 2.158, 23.557], [7.002, 0.282, 12.86], [3.018, 3.454, 23.196], [1.071, 2.873, 18.156], [6.519, 3.461, 23.2], [1.293, 1.08, 20.018], [4.772, 9.852, 23.617], [2.911, 2.133, 19.434], [10.016, 7.453, 21.599], [1.348, 7.942, 16.725], [6.264, 3.908, 19.183], [0.546, 8.467, 18.348], [1.453, 10.065, 13.946], [6.627, 2.066, 19.421], [6.522, 10.18, 21.803], [8.275, 9.858, 23.614], [3.01, 5.849, 19.323], [3.022, 4.925, 21.805], [9.656, 5.581, 17.796], [6.486, 7.504, 19.376], [10.019, 10.18, 21.793], [3.333, 3.98, 19.097], [3.017, 2.204, 21.609], [3.235, 9.179, 14.267], [4.772, 0.795, 22.094], [10.022, 8.707, 23.183], [1.27, 0.792, 22.082], [10.011, 2.207, 21.603], [4.726, 1.196, 19.785], [10.19, 0.567, 13.658], [8.253, 8.429, 18.755], [8.27, 2.165, 23.566], [4.772, 6.043, 22.093], [1.094, 6.143, 15.244], [3.024, 8.706, 23.187], [6.532, 7.459, 21.608], [3.026, 7.452, 21.604], [3.024, 10.176, 21.796], [4.766, 4.604, 23.625], [4.273, 7.014, 15.219], [7.91, 2.645, 13.617], [1.272, 7.41, 23.552], [9.833, 7.985, 15.928], [3.672, 2.821, 14.102], [10.032, 7.046, 14.152], [8.282, 7.415, 23.565], [6.521, 4.931, 21.811], [5.43, 9.095, 18.941], [8.27, 0.799, 22.088], [1.271, 6.038, 22.086], [4.732, 10.341, 17.667], [4.765, 2.161, 23.57], [8.082, 6.06, 19.922], [4.777, 7.411, 23.563], [8.271, 4.609, 23.621], [10.021, 4.925, 21.8], [4.823, 6.383, 19.958], [6.527, 8.708, 23.193], [10.018, 3.455, 23.192], [1.273, 9.852, 23.607], [5.903, 8.205, 12.408], [9.723, 5.432, 12.878], [7.258, 2.032, 15.834], [0.723, 8.309, 13.376], [4.04, 4.273, 15.35], [6.464, 6.369, 17.625], [9.906, 7.105, 19.402], [2.698, 4.358, 13.055], [9.977, 2.657, 13.684], [5.78, 5.573, 15.758], [0.74, 4.656, 16.932], [7.144, 4.026, 16.322], [8.446, 10.078, 13.868], [0.286, 3.012, 15.598], [2.908, 5.751, 14.57], [9.027, 9.506, 17.201], [7.627, 6.335, 11.608], [5.371, 9.557, 15.909], [2.254, 6.178, 17.502]]}, "structure_after_r2SCAN": {"cell_angstrom": [10.5, 10.5, 29.0], "elements": "Si O Si O O O O O O Si O O O O Si Si O Si O Si O O O O Si O Si Si O O Si O O Si Si Si O O O Si O Si O O O Si Si Si Si O O O O O O O O O O O Si Si O O Si O O Si O O O O O O O Hf Hf O O Hf O O O Hf O O Hf O Hf O O Hf O Hf O O Hf Hf O O Hf O O Hf O O O O Hf Hf Hf O O O O O Hf O Hf O O O O O O O O Hf Hf O O O Hf Hf Hf O O O O O O Hf Hf O O O In O O O In O In In In O Mg O Mg In O O O", "tags": "0001010000110101000111100111100111110110010100100001100100011101111000111121211111212121212121111122121121212222111221222221121112212212122212221111111111111111111", "positions_angstrom": [[9.522, 5.212, 6.598], [1.116, 10.161, 7.808], [8.882, 2.516, 6.591], [1.448, 0.105, 11.755], [2.77, 6.05, 5.765], [5.285, 2.121, 13.762], [8.828, 3.955, 5.814], [6.67, 3.954, 9.164], [2.35, 8.626, 5.883], [1.227, 9.735, 6.219], [8.173, 8.065, 13.33], [9.996, 6.561, 10.528], [7.623, 1.512, 6.324], [4.378, 8.321, 10.208], [9.323, 7.994, 6.537], [3.45, 4.439, 9.322], [2.025, 3.406, 5.503], [4.542, 7.228, 9.048], [2.175, 1.933, 7.554], [2.944, 0.657, 11.247], [0.701, 5.821, 19.879], [0.463, 1.253, 9.706], [2.965, 2.181, 11.884], [5.944, 7.46, 8.23], [6.15, 8.318, 6.85], [4.174, 10.33, 11.814], [3.836, 8.513, 15.344], [9.795, 7.885, 9.645], [2.947, 0.603, 9.646], [8.635, 5.38, 7.965], [1.447, 2.0, 6.096], [6.343, 9.974, 10.309], [6.239, 2.275, 11.173], [6.92, 7.127, 12.819], [8.957, 5.594, 11.367], [1.897, 3.53, 11.726], [1.71, 0.561, 5.376], [4.298, 3.111, 9.622], [6.551, 6.117, 13.986], [3.375, 7.465, 6.334], [9.518, 6.581, 5.755], [6.536, 1.754, 12.712], [7.717, 8.217, 6.43], [4.332, 5.75, 9.668], [3.365, 7.484, 7.959], [2.111, 4.739, 6.479], [0.069, 0.048, 10.735], [8.258, 4.146, 8.941], [6.875, 0.624, 7.49], [3.033, 4.495, 7.775], [9.944, 7.774, 8.044], [2.108, 1.408, 14.679], [0.433, 3.002, 11.932], [5.924, 9.937, 6.942], [8.842, 2.826, 8.189], [8.954, 0.221, 10.889], [4.935, 7.755, 5.878], [0.576, 4.932, 6.977], [10.242, 9.147, 5.849], [0.302, 9.044, 10.19], [7.886, 9.935, 9.893], [5.837, 2.659, 9.644], [5.98, 1.523, 8.482], [8.291, 8.387, 9.933], [5.252, 9.218, 11.256], [8.869, 4.279, 10.426], [5.738, 1.17, 17.389], [1.67, 0.915, 8.706], [10.326, 1.927, 6.219], [8.086, 10.448, 8.335], [2.172, 4.289, 10.329], [0.779, 9.841, 15.811], [2.597, 0.933, 17.513], [2.92, 8.65, 16.746], [0.796, 4.408, 23.478], [0.84, 1.281, 16.505], [7.801, 5.853, 21.948], [7.887, 0.146, 15.591], [7.817, 0.739, 19.834], [7.355, 4.648, 18.071], [8.142, 2.793, 18.346], [9.782, 0.536, 17.614], [6.044, 2.017, 21.472], [9.529, 1.663, 19.25], [0.789, 1.964, 23.416], [6.776, 0.201, 12.761], [2.545, 3.26, 23.054], [0.648, 2.726, 18.072], [6.046, 3.267, 23.059], [0.834, 0.895, 19.88], [4.299, 9.658, 23.475], [2.454, 1.964, 19.317], [9.543, 7.26, 21.457], [0.995, 7.852, 16.68], [5.86, 3.753, 19.058], [0.195, 8.33, 18.304], [1.225, 9.984, 13.874], [6.179, 1.908, 19.287], [6.049, 9.987, 21.662], [7.802, 9.665, 23.473], [2.568, 5.675, 19.253], [2.549, 4.731, 21.663], [9.238, 5.455, 17.66], [6.043, 7.336, 19.26], [9.546, 9.986, 21.651], [2.884, 3.812, 18.991], [2.544, 2.01, 21.467], [3.024, 9.151, 14.115], [4.299, 0.601, 21.953], [9.549, 8.514, 23.041], [0.797, 0.598, 21.94], [9.538, 2.014, 21.461], [4.281, 1.018, 19.632], [9.989, 0.536, 13.518], [7.828, 8.283, 18.639], [7.797, 1.972, 23.424], [4.299, 5.849, 21.951], [0.78, 6.058, 15.196], [2.55, 8.512, 23.045], [6.059, 7.265, 21.466], [2.552, 7.258, 21.462], [2.551, 9.983, 21.654], [4.293, 4.41, 23.483], [3.978, 6.918, 15.052], [7.716, 2.56, 13.541], [0.798, 7.217, 23.41], [9.495, 7.904, 15.87], [3.448, 2.723, 14.074], [9.767, 6.974, 14.116], [7.809, 7.221, 23.423], [6.048, 4.738, 21.669], [4.998, 8.934, 18.84], [7.797, 0.605, 21.946], [0.798, 5.844, 21.944], [4.319, 10.198, 17.575], [4.292, 1.967, 23.428], [7.642, 5.895, 19.786], [4.304, 7.218, 23.421], [7.798, 4.415, 23.48], [9.548, 4.731, 21.659], [4.389, 6.213, 19.82], [6.054, 8.515, 23.051], [9.544, 3.261, 23.05], [0.8, 9.658, 23.465], [5.746, 8.143, 12.343], [9.533, 5.329, 12.859], [6.911, 1.92, 15.753], [0.469, 8.234, 13.35], [3.759, 4.168, 15.326], [6.079, 6.228, 17.505], [9.472, 6.965, 19.274], [2.507, 4.296, 13.035], [9.772, 2.643, 13.551], [5.486, 5.499, 15.614], [0.371, 4.545, 16.891], [6.794, 3.918, 16.172], [8.25, 10.034, 13.759], [-0.009, 2.945, 15.5], [2.588, 5.63, 14.562], [8.584, 9.39, 17.107], [7.483, 6.27, 11.525], [5.077, 9.418, 15.848], [1.89, 6.064, 17.426]]}, "run_times": ["melt and quench of 2 cells with the learned potential PET-MAD, 64 runs (163 atoms): 2,043 to 5,865 s each on 4 vCPUs (AMD EPYC, Intel Xeon).", "r²SCAN relaxation, 128 runs (163 atoms): 87 to 713 s each on 16 vCPUs (AMD EPYC, Intel Xeon).", "HSE06 single point, 4 runs (163 atoms): 634 to 851 s each on 16 vCPUs (AMD EPYC, Intel Xeon)."]}